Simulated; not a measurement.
{"formula": "Zn2Si2AsP3", "space_group": "C2", "property": "orbital make-up of the electronic states", "method": {"name": "r²SCAN, with Löwdin's projections of the states", "program": "our DFT code", "known_error": "In our tests on 61 crystals, our DFT code and VASP agreed within 0.05 eV on a centre and 1 point on a share nine times in ten, but another choice of orbitals often changes a share by 10 to 60% of itself, and typically moves a centre by 0.1 eV, or by 0.3 for an early metal's d and 0.7 for a metal's p."}, "notes": ["Our DFT code projects the states on free atoms' orbitals, made orthogonal by Löwdin's method, and our own script averages over energy, so counts and shares are approximate.", "A shell's centre is the mean energy of the middle 80% of its filled states, over all its element's atoms, and its marks are the means around their 10% and 90% points. Its count includes its share of the bonds, so a formally empty shell has one too.", "In our tests against measurement (in arXiv:1505.05245 and arXiv:2007.11150), r²SCAN put the d states of Zn and Cd 1.6 to 3.2 eV too high.", "Energies are from the valence-band top, and states are counted down to −17 eV. A shell may have gaps between its marks, so its centre is a mean and needn't be a level. Weight in a distant band can pull a mark far out, and the centre too.", "The shares of the highest filled and the lowest empty state are means over any states that are degenerate with them. Those within 0.3 eV can differ, since a flatter band nearby can outweigh that state.", "The rest of the states lies in shells that aren't named, such as most elements' outer s, or in no orbital, as between the atoms. At the lowest empty state it is so large that the named shells are a poor description. Most metals' empty p shells aren't projected on, so their neighbours' counts and shares take in part of that weight.", "The remaining notes are on the crystal's structure and ground state.", "The gap in r²SCAN is typically 20 to 30% too narrow, by our tests."], "values": {"filled_shells": {"Zn 3d": {"electrons_per_atom": 10.0, "centre_eV": -6.85, "lower_mark_eV": -7.2, "upper_mark_eV": -6.3}, "Si 3p": {"electrons_per_atom": 2.4, "centre_eV": null, "lower_mark_eV": null, "upper_mark_eV": -2.1}, "As 4s": {"electrons_per_atom": 1.6, "centre_eV": -10.86, "lower_mark_eV": -12.8, "upper_mark_eV": -4.6}, "As 4p": {"electrons_per_atom": 4.0, "centre_eV": -2.87, "lower_mark_eV": -6.7, "upper_mark_eV": -0.7}, "P 3p": {"electrons_per_atom": 4.1, "centre_eV": -3.27, "lower_mark_eV": -7.1, "upper_mark_eV": -0.9}}, "shares_within_0.3_eV_of_the_valence_band_top_percent": {"P 3p": 62, "As 4p": 23, "Si 3p": 4, "Zn 3d": 4, "the rest": 7}, "shares_within_0.3_eV_of_the_conduction_band_bottom_percent": {"Si 3p": 40, "P 3p": 12, "As 4p": 6, "As 4s": 4, "Zn 3d": 1, "the rest": 38}, "shares_of_the_highest_filled_state_percent": {"P 3p": 68, "As 4p": 20, "Zn 3d": 4, "Si 3p": 3, "the rest": 6}, "shares_of_the_lowest_empty_state_percent": {"Si 3p": 46, "P 3p": 5, "As 4s": 3, "As 4p": 3, "Zn 3d": 1, "the rest": 42}}, "structure": {"cell": {"a": 11.867, "b": 5.424, "c": 5.443, "beta": 116.99}, "sites": [["Zn", "4c", 0.1287, 0, 0.8704], ["Si", "4c", 0.1269, 0.5136, 0.3824], ["As", "2a", 0, 0.2698, 0], ["P", "2b", 0, 0.7427, 0.5], ["P", "4c", 0.2499, 0.7595, 0.268]], "relaxed_in": "r²SCAN", "starting_structure": "a calculated one from the Materials Project"}, "ground_state": {"method": "r²SCAN", "program": "our DFT code", "energy_above_hull_meV_per_atom": 4, "magnetic_order": "none"}, "notes_on_the_results": {"notes": ["Part of Si 3p lies far down, among the s bands, which pull its lower mark down to −11.3 eV, and can pull its centre too, which comes out at −5.49 eV, so neither is given as a value."]}, "run_times": {"this_property": ["Our DFT code, r²SCAN single point with density of states (8 atoms, 5×5×5 k-mesh, 12×12×12 k-mesh for the density of states): 25 s on 16 vCPUs (AMD EPYC)."]}}